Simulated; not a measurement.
{"formula": "LaCo3SiB", "space_group": "P6/mmm", "property": "magnetic moments under pressure", "method": {"name": "r²SCAN, from cells of slightly less and more volume with the shape and atoms relaxed, at 0 K", "program": "dft", "known_error": "In our tests of r²SCAN on three strongly magnetic metals, the net moment's fall with pressure was within 12% of the measured one in two of them, but three times too small in YFe₂, and in 29 crystals whose d ln m/d ln V was 1 or more, another meta-GGA found no magnetic order in half, and typically differed by a factor of two in the rest."}, "notes": ["The remaining notes are on the crystal's structure and ground state.", "r²SCAN puts the magnetic metals Cr, Fe and Co too low in energy beside many of their compounds, so one that has been made can seem unstable, most of all where that element is among its competing phases."], "caution": "The crystal's structure or ground state is in some doubt; see the notes after the results.", "values": {"log_moment_slope_with_log_volume": 6.25, "hydrostatic_bulk_modulus_GPa": 174}, "structure": {"cell": {"a": 5.25, "c": 6.378}, "sites": [["La", "1a", 0, 0, 0], ["La", "1b", 0, 0, 0.5], ["Co", "6i", 0.5, 0, 0.2837], ["Si", "2c", "1/3", "2/3", 0], ["B", "2d", "1/3", "2/3", 0.5]], "relaxed_in": "r²SCAN", "starting_structure": "a calculated one, made by putting other elements into a structure from the Materials Project or the Crystallography Open Database and relaxing it with the learned potential PET-OMat"}, "ground_state": {"method": "r²SCAN", "program": "dft", "energy_above_hull_meV_per_atom": 55, "magnetic_order": "antiferromagnetic"}, "notes_on_the_results": {"notes": ["With 2% less and more volume (steps of 0.02 in ln V), and the shape and atoms relaxed, in the same magnetic order, the pressure changes by +3.63 and −3.32 GPa, which is a bulk modulus of 174 GPa. Each 1% of volume changes a by 0.36% and c by 0.27%.", "The integral of the spin density's size, which is 0.23 μB per atom, changes by −12.51% when squeezed and by +12.48% when stretched, so d ln m/d ln V is 6.25.", "The remaining notes are on the crystal's structure and ground state.", "DFT often gives a metal weak moments that the real one lacks, so this one's may not be real."]}, "run_times": {"this_property": ["r²SCAN relaxation in a fixed cell, 5 runs (24 atoms, 400 k-points, spin-polarised): from 31 s (1 step) to 66 s (3 steps) on 16 vCPUs (AMD EPYC), summing to 4.0 min."]}}